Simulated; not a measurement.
{"material": "amorphous SiO₂/largely crystalline HfO₂ with an oxide layer of 75% Ag and 25% Mo", "family": "dipole layers between amorphous silica and largely crystalline hafnia", "design": {"dopant": "Mo", "codopant": "Ag", "share": 75}, "added_cations_1e14_per_cm2": {"Ag": 5.44, "Mo": 1.81}, "method": "Learned potentials made this structure. NEP89 quenched the two films, and PET-MAD relaxed them, and then, with every mass set to 25 u, melted the middle of the stack at 5000 K, held it at 3200 K for 4.5 ps, cooled it to 1400 K in 9 ps and then to 100 K, and relaxed it. r²SCAN at 500 eV (PAW, Γ point, dipole correction) then relaxed it for up to 12 steps, towards 0.12 eV/Å. Atoms tagged 0 stayed where the potentials put them, and those tagged 2 moved as one body. The undoped stacks' and crystalline oxides' values were calculated beforehand in the DFT code, with the same PAW files. A threshold shift is the vacuum step of a blank, which is the same stack with a layer of HfO₂, less this stack's.", "check_against_measurements": "This method missed its check: for six elements, differences between mean shifts were 0.32 V off, where 0.25 was allowed and predicting no change gives 0.44. That supports a large change's direction, and not its size. The other quantities are unchecked. No measured shift was compared for Ag. No measured shift was compared for Mo.", "limits": "There is no silicon channel, gate metal or fixed charge, and the layer was put at the interface by hand. The potentials have no explicit long-range electrostatics. PET-MAD's energies favour large dipoles more than r²SCAN's do, so it probably exaggerates differences between layers. The slab's free faces can set its gap. The melt's height is fixed by an assumed volume for each oxide, which the added thickness mostly repeats.", "note": "This is one small glass. Its step scatters from glass to glass by 0.6 to 1.2 V, depending on the layer, so only the mean of many is a prediction. A state's shares are as the DFT code divides it among the atoms, and another division would give other shares.", "zero_of_the_shifts": "The blank only adds HfO₂ to HfO₂, which should shift nothing, yet its vacuum step lies 0.26 ± 0.05 V from that of the stack with no layer, for an unknown cause. So the zero of these shifts is unsure by about that much, and those from the blank were mostly more negative than the measured ones.", "threshold_shift_of_all_cells_V": {"mean": -0.892, "standard_error": 0.084, "cells": 124, "mean_from_the_stack_with_no_layer": -0.617}, "r2SCAN": {"vacuum_step_hafnia_less_silica_eV": -0.898, "slab_gap_eV": 1.487, "highest_filled_state_shares": {"O": 0.79, "Si": 0.0, "Hf": 0.04, "Ag": 0.17, "Mo": 0.0}, "lowest_empty_state_shares": {"O": 0.32, "Si": 0.01, "Hf": 0.03, "Ag": 0.63, "Mo": 0.02}, "threshold_shift_V": -0.156, "largest_force_left_eV_per_angstrom": 0.342, "dopants": {"Ag": {"effective_coordination_number": 2.85, "oxygen_bond_angstrom": 2.32, "share_of_its_oxygens_on_Si": 0.27, "share_of_its_oxygens_on_Hf": 0.73}, "Mo": {"effective_coordination_number": 3.94, "oxygen_bond_angstrom": 1.777, "share_of_its_oxygens_on_Si": 0.0, "share_of_its_oxygens_on_Hf": 0.75}}, "Si_O_Si_bridges": 45, "oxygens_on_one_Si": 6, "O_O_bonds": 0}, "structure_from_the_learned_potentials": {"cell_angstrom": [10.5, 10.5, 29.0], "elements": "O Si O O O Si Si Si Si O O Si O O Si O O Si O O O Si O O O O O Si Si Si O O O O O Si O Si O Si O O O Si Si O O O Si Si O O Si O Si O O O O O O Si O O Si O O O O O O Si Hf O O Hf O Hf O Hf O O Hf O Hf O O O O O Hf Hf Hf O O Hf O O O Hf O Hf O Hf O O O O Hf Hf Hf Hf O Hf O O O Hf O O O O O Hf O Hf O O O O Hf O O O O Hf O O O O O Hf O O Ag Ag O Ag O Ag Ag O O O O Mo Mo O O O Ag", "tags": "00010110100001111010110111100011010001011100000110011110100001100101011122221121112222111111222122112222111122111222211221212211111221112122221111111111111111111", "positions_angstrom": [[9.705, 2.914, 5.286], [5.353, 4.503, 6.697], [2.316, 9.972, 5.811], [6.041, 3.656, 10.604], [0.91, 6.389, 7.627], [8.812, 6.102, 12.145], [6.613, 9.59, 11.001], [0.956, 6.766, 6.027], [2.275, 7.372, 11.503], [6.154, 0.969, 7.892], [7.594, 1.298, 5.724], [10.492, 2.656, 8.436], [0.578, 3.699, 7.341], [7.415, 8.726, 9.902], [4.794, 2.632, 10.948], [1.625, 7.29, 10.02], [1.92, 10.257, 10.448], [9.18, 1.547, 6.063], [5.393, 10.157, 10.113], [6.654, 5.392, 6.318], [0.926, 3.86, 11.712], [2.274, 9.65, 11.91], [1.204, 1.643, 8.814], [10.021, 10.344, 12.84], [7.391, 6.454, 12.861], [7.683, 0.197, 11.537], [8.825, 4.506, 11.876], [7.882, 5.614, 7.323], [3.874, 9.891, 6.347], [2.011, 6.292, 8.812], [10.036, 6.44, 13.116], [6.399, 6.233, 9.967], [5.508, 2.968, 6.18], [2.593, 5.876, 11.988], [10.183, 0.298, 5.713], [0.75, 9.684, 6.276], [4.953, 0.424, 5.645], [7.69, 7.195, 9.615], [9.308, 1.839, 7.661], [2.288, 4.498, 11.142], [9.916, 0.085, 10.104], [3.519, 3.533, 11.44], [0.666, 5.363, 5.204], [6.073, 1.426, 6.327], [3.725, 6.947, 6.51], [9.153, 5.271, 6.478], [5.13, 4.514, 8.318], [2.18, 4.85, 9.55], [9.903, 3.482, 11.287], [10.303, 4.247, 6.02], [4.221, 5.457, 6.052], [9.895, 3.452, 9.679], [0.836, 0.107, 9.288], [7.546, 8.619, 14.466], [6.304, 4.703, 9.421], [3.804, 10.355, 7.911], [9.466, 2.063, 11.845], [2.442, 7.147, 5.574], [4.506, 8.368, 6.272], [0.769, 9.697, 7.909], [0.193, 8.203, 5.81], [6.599, 7.738, 13.508], [6.131, 8.7, 12.264], [7.91, 7.113, 7.973], [4.909, 0.551, 8.861], [2.298, 0.168, 13.14], [7.689, 4.542, 8.544], [4.336, 1.893, 9.572], [3.37, 6.848, 8.106], [1.273, 8.339, 12.394], [8.89, 6.763, 10.638], [9.29, 0.477, 11.575], [0.947, 6.548, 23.357], [0.939, 2.546, 21.789], [0.947, 5.071, 21.973], [4.445, 1.294, 23.37], [6.725, 1.406, 19.319], [0.59, 7.089, 14.667], [2.697, 5.397, 23.79], [0.814, 2.692, 19.655], [6.498, 0.658, 15.844], [4.277, 0.24, 18.702], [6.194, 3.957, 22.263], [6.197, 0.146, 23.796], [0.943, 1.291, 23.369], [7.943, 10.324, 21.975], [8.926, 4.05, 15.735], [8.364, 9.732, 17.704], [0.797, 9.134, 18.071], [9.358, 1.499, 19.477], [4.615, 8.649, 19.135], [4.791, 2.004, 19.599], [7.945, 6.547, 23.36], [4.442, 7.795, 21.782], [0.945, 10.326, 21.968], [3.604, 5.204, 18.882], [2.694, 2.588, 23.744], [7.94, 2.547, 21.784], [9.919, 1.423, 15.392], [0.676, 0.054, 14.5], [6.198, 7.837, 23.737], [7.944, 1.296, 23.368], [4.446, 10.322, 21.981], [2.695, 3.956, 22.268], [9.722, 3.933, 20.222], [1.852, 1.181, 19.141], [2.604, 3.748, 20.104], [2.03, 0.569, 15.954], [6.195, 9.209, 22.265], [9.694, 9.212, 22.254], [7.126, 9.376, 16.261], [4.117, 7.329, 16.034], [1.986, 6.283, 19.042], [4.446, 6.542, 23.365], [2.689, 7.84, 23.735], [9.687, 2.592, 23.746], [7.941, 7.797, 21.775], [0.925, 7.909, 19.558], [4.349, 3.237, 18.167], [9.696, 5.402, 23.787], [4.444, 5.071, 21.974], [0.113, 8.864, 15.19], [9.695, 7.842, 23.725], [2.309, 10.316, 17.771], [4.442, 2.543, 21.784], [2.694, 9.208, 22.26], [4.893, 6.627, 19.291], [0.43, 3.251, 17.625], [2.726, 8.9, 20.063], [6.354, 9.252, 20.062], [8.199, 10.288, 19.515], [9.696, 0.148, 23.785], [6.195, 5.396, 23.788], [9.679, 9.105, 20.211], [7.942, 6.914, 16.727], [7.969, 3.055, 19.648], [2.69, 0.145, 23.788], [8.089, 4.455, 18.143], [7.944, 5.074, 21.972], [0.947, 7.796, 21.771], [6.192, 2.588, 23.739], [9.693, 3.959, 22.268], [6.119, 3.739, 20.19], [3.3, 8.536, 17.426], [3.58, 1.978, 13.964], [5.219, 2.403, 16.304], [9.689, 6.638, 18.83], [5.378, 4.416, 14.162], [0.044, 5.98, 16.271], [3.071, 4.064, 15.629], [7.028, 6.556, 20.022], [5.158, 1.669, 12.149], [5.382, 7.112, 14.402], [1.105, 3.612, 14.796], [3.916, 5.601, 16.909], [10.356, 3.084, 15.914], [9.071, 5.83, 17.401], [3.45, 8.521, 11.563], [2.518, 7.158, 14.866], [5.67, 8.403, 17.135], [6.237, 1.321, 13.898]]}, "structure_after_r2SCAN": {"cell_angstrom": [10.5, 10.5, 29.0], "elements": "O Si O O O Si Si Si Si O O Si O O Si O O Si O O O Si O O O O O Si Si Si O O O O O Si O Si O Si O O O Si Si O O O Si Si O O Si O Si O O O O O O Si O O Si O O O O O O Si Hf O O Hf O Hf O Hf O O Hf O Hf O O O O O Hf Hf Hf O O Hf O O O Hf O Hf O Hf O O O O Hf Hf Hf Hf O Hf O O O Hf O O O O O Hf O Hf O O O O Hf O O O O Hf O O O O O Hf O O Ag Ag O Ag O Ag Ag O O O O Mo Mo O O O Ag", "tags": "00010110100001111010110111100011010001011100000110011110100001100101011122221121112222111111222122112222111122111222211221212211111221112122221111111111111111111", "positions_angstrom": [[9.705, 2.914, 5.286], [5.353, 4.503, 6.697], [2.316, 9.972, 5.811], [6.042, 3.658, 10.602], [0.91, 6.389, 7.627], [8.927, 6.186, 12.117], [6.629, 9.576, 10.923], [0.956, 6.766, 6.027], [2.267, 7.358, 11.462], [6.154, 0.969, 7.892], [7.594, 1.298, 5.724], [10.492, 2.656, 8.436], [0.578, 3.699, 7.341], [7.413, 8.763, 9.786], [4.782, 2.661, 10.952], [1.599, 7.302, 9.996], [1.942, 10.236, 10.373], [9.18, 1.547, 6.063], [5.376, 10.166, 10.117], [6.654, 5.392, 6.318], [0.934, 3.743, 11.706], [2.328, 9.647, 11.817], [1.204, 1.643, 8.814], [10.181, 10.555, 12.712], [7.526, 6.491, 12.894], [7.699, 0.135, 11.529], [8.91, 4.596, 11.862], [7.882, 5.614, 7.323], [3.874, 9.891, 6.347], [2.011, 6.292, 8.812], [10.155, 6.562, 13.05], [6.428, 6.236, 9.981], [5.508, 2.968, 6.18], [2.506, 5.871, 11.999], [10.183, 0.298, 5.713], [0.75, 9.684, 6.276], [4.953, 0.424, 5.645], [7.696, 7.217, 9.596], [9.308, 1.839, 7.661], [2.263, 4.475, 11.157], [9.903, 0.126, 10.043], [3.53, 3.569, 11.445], [0.666, 5.363, 5.204], [6.073, 1.426, 6.327], [3.725, 6.947, 6.51], [9.153, 5.271, 6.478], [5.13, 4.514, 8.318], [2.158, 4.858, 9.571], [9.892, 3.504, 11.246], [10.303, 4.247, 6.02], [4.221, 5.457, 6.052], [9.92, 3.515, 9.645], [0.833, 0.111, 9.26], [7.726, 8.876, 14.133], [6.308, 4.709, 9.421], [3.804, 10.355, 7.911], [9.238, 2.138, 11.717], [2.442, 7.147, 5.574], [4.506, 8.368, 6.272], [0.769, 9.697, 7.909], [0.193, 8.203, 5.81], [6.75, 7.85, 13.395], [6.126, 8.611, 12.106], [7.91, 7.113, 7.973], [4.909, 0.551, 8.861], [2.426, 0.188, 13.008], [7.689, 4.542, 8.544], [4.331, 1.887, 9.592], [3.37, 6.848, 8.106], [1.276, 8.384, 12.326], [8.919, 6.856, 10.621], [9.275, 0.537, 11.494], [1.155, 7.048, 22.984], [1.147, 3.045, 21.416], [1.155, 5.571, 21.6], [4.653, 1.794, 22.996], [6.918, 1.879, 18.976], [0.797, 7.471, 14.422], [2.905, 5.897, 23.416], [0.979, 3.155, 19.288], [7.112, 1.041, 15.552], [4.511, 0.708, 18.41], [6.402, 4.457, 21.89], [6.405, 0.645, 23.423], [1.151, 1.79, 22.996], [8.151, 10.824, 21.602], [9.142, 4.576, 15.205], [8.652, 10.123, 17.411], [1.011, 9.594, 17.714], [9.569, 1.989, 19.123], [4.835, 9.103, 18.866], [4.974, 2.49, 19.303], [8.153, 7.046, 22.987], [4.65, 8.294, 21.409], [1.153, 10.826, 21.595], [3.776, 5.66, 18.535], [2.902, 3.087, 23.371], [8.148, 3.047, 21.411], [10.324, 2.04, 14.961], [0.821, 0.373, 14.323], [6.406, 8.337, 23.364], [8.152, 1.795, 22.995], [4.654, 10.822, 21.608], [2.903, 4.455, 21.895], [9.907, 4.43, 19.833], [2.047, 1.654, 18.827], [2.867, 4.175, 19.714], [2.331, 0.937, 15.654], [6.403, 9.708, 21.892], [9.902, 9.711, 21.881], [7.469, 9.623, 15.975], [4.273, 7.709, 15.832], [2.19, 6.75, 18.741], [4.654, 7.041, 22.991], [2.897, 8.34, 23.362], [9.896, 3.091, 23.372], [8.149, 8.296, 21.402], [1.118, 8.394, 19.226], [4.562, 3.587, 17.728], [9.904, 5.902, 23.414], [4.652, 5.57, 21.601], [0.202, 9.192, 15.014], [9.904, 8.342, 23.352], [2.555, 10.752, 17.539], [4.65, 3.043, 21.411], [2.902, 9.708, 21.887], [5.104, 7.08, 18.855], [0.575, 3.738, 17.27], [2.906, 9.422, 19.697], [6.586, 9.724, 19.715], [8.404, 10.762, 19.178], [9.904, 0.647, 23.412], [6.403, 5.895, 23.415], [9.907, 9.604, 19.847], [8.176, 7.429, 16.431], [8.165, 3.523, 19.291], [2.898, 0.645, 23.415], [8.29, 4.896, 17.711], [8.153, 5.574, 21.599], [1.155, 8.296, 21.398], [6.4, 3.088, 23.366], [9.901, 4.459, 21.895], [6.303, 4.229, 19.791], [3.526, 8.97, 17.202], [3.929, 1.568, 14.186], [5.805, 2.465, 16.377], [9.849, 7.109, 18.606], [6.654, 4.839, 14.723], [0.278, 6.386, 16.088], [3.745, 4.056, 15.344], [7.263, 7.072, 19.627], [5.151, 1.711, 12.17], [5.632, 7.246, 14.392], [1.543, 4.317, 14.619], [3.969, 5.93, 16.555], [10.653, 3.724, 15.508], [9.284, 6.324, 17.154], [3.462, 8.478, 11.504], [2.716, 7.712, 14.632], [5.882, 8.91, 16.817], [6.575, 1.693, 13.684]]}, "run_times": ["melt and quench of 2 cells with the learned potential PET-MAD, 64 runs (161 atoms): 1,907 to 6,423 s each on 4 vCPUs (AMD EPYC, Intel Xeon).", "r²SCAN relaxation, 124 runs (161 atoms): 119 to 1,151 s each on 16 vCPUs (AMD EPYC, Intel Xeon).", "HSE06 single point, 4 runs (161 atoms): 482 to 932 s each on 16 vCPUs (AMD EPYC, Intel Xeon)."]}